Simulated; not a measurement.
{"formula": "NaCeSnCl6", "space_group": "P-31c", "property": "band gap", "method": {"name": "HSE06, without phonons or spin–orbit coupling", "program": "dft", "known_error": "We have no test on such magnets, and in our tests on 44 magnetic insulators of 3d metals HSE06 missed the measured gap by 0.7 eV on average."}, "notes": ["The least direct gap is taken within one spin.", "Spin–orbit coupling, which is left out, splits a partly filled f shell, and may change this gap markedly.", "The remaining notes are on the crystal's structure and ground state.", "r²SCAN+U can choose the wrong magnetic order, or give one to a crystal that really has none."], "caution": "The crystal's structure or ground state is in some doubt; see the notes after the results.", "structure": {"cell": {"a": 7.049, "c": 12.344}, "sites": [["Na", "2c", "1/3", "2/3", 0.25], ["Ce", "2d", "2/3", "1/3", 0.25], ["Sn", "2b", 0, 0, 0], ["Cl", "12i", 0.0019, 0.3408, 0.6264]], "relaxed_in": "r²SCAN+U (U = 1 eV on Ce)", "starting_structure": "a calculated one from the Alexandria database"}, "values": {"band_gap_eV": 4.19, "gap_type": "between opposite spins", "valence_top_at": "Γ", "conduction_bottom_at": "M", "least_direct_gap_eV": 4.4, "least_direct_gap_at": "Γ", "band_gap_with_spin_orbit_eV": null, "sizes_of_the_largest_moments_within_atomic_spheres_μB": {"Ce": 0.98}}, "ground_state": {"method": "r²SCAN+U", "program": "dft", "energy_above_hull_meV_per_atom": 58, "band_gap_eV": 2.12, "band_gap_with_spin_orbit_eV": 2.04, "magnetic_order": "ferromagnetic", "kind_of_order_is_decided_in_this_method": false}, "notes_on_the_results": {"notes": ["The valence top is in the minority spin, and the conduction bottom in the other.", "HSE06 with spin–orbit coupling isn't set up here for magnets. The change that the coupling makes in r²SCAN+U would leave a gap of 4.11 eV, but what it does to this partly filled shell there needn't hold in HSE06.", "The remaining notes are on the crystal's structure and ground state.", "The magnetic order is undecided, since the lowest states are too close to rank with confidence. The spins lie 7.0 Å or more apart and hardly couple, so they would be paramagnetic at all but the lowest temperatures."]}, "run_times": {"this_property": ["HSE06 single point with band energies (18 atoms, 18 k-points, bands at 2 k-points, spin-polarised): 3.7 min on 16 vCPUs (Intel Xeon)."]}}